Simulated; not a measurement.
{"formula": "BaAg2SnSe2S2", "space_group": "C2", "property": "dielectric response", "method": {"name": "r²SCAN perturbation theory for the field, and r²SCAN+rVV10 finite displacements for the vibrations, at 0 K", "program": "dft", "known_error": "In our tests against measurements, in r²SCAN, electronic permittivities over 5, in transition metals' compounds, were typically 16% too high (12 crystals), and static ones under 20 in those compounds were 13% off (10, mostly measured at room temperature)."}, "notes": ["In our tests on crystals that have gaps under 1.5 eV and no Pb or Bi, the electronic permittivity was up to 40% off.", "The indices and the reflectance, at normal incidence, hold well below the gap and above the vibrations, and the polarisability is by Clausius and Mossotti's relation. A single permittivity is a mean over directions, and the single index and the reflectance follow from the mean electronic permittivity. The principal indices are listed lowest first, and the birefringence is their spread.", "Tensors have x along a and y in the plane of a and b, and a Born tensor is that of the atom at its site's listed position, with a row for each direction of the field.", "The listed frequencies are harmonic, at Γ and transverse, with each degenerate set given once. Stability away from Γ wasn't calculated.", "The static permittivity is for a cell that keeps its shape, so it leaves out any part from a piezoelectric strain.", "The values leave out spin–orbit coupling.", "The remaining notes are on the crystal's structure and ground state.", "r²SCAN+rVV10 puts Cu's and Ag's filled d levels too high, so such a compound's gap is typically 0.6 to 1.1 eV too narrow, and can close."], "caution": "Some of these results are doubtful; see the notes after them.", "structure": {"cell": {"a": 10.749, "b": 7.295, "c": 7, "beta": 130.13}, "sites": [["Ag", "4c", 0.183, 0, 0.1677], ["Ba", "2a", 0, 0.4966, 0], ["Sn", "2b", 0, 0.0166, 0.5], ["Se", "4c", 0.1719, 0.8072, 0.465], ["S", "4c", 0.1713, 0.2009, 0.8723]], "relaxed_in": "r²SCAN+rVV10", "starting_structure": "a calculated one from the Open Quantum Materials Database"}, "values": {"static_permittivity": 12.2, "electronic_permittivity": 6.66, "ionic_permittivity": 5.5, "refractive_index": 2.58, "principal_refractive_indices": [2.43, 2.607, 2.695], "birefringence": 0.265, "reflectance_below_the_gap": 0.195, "electronic_polarisability_Å3_per_formula_unit": 32.7, "static_permittivity_tensor": [[11.4, 0, -0.8], [0, 14.2, 0], [-0.8, 0, 10.9]], "electronic_permittivity_tensor": [[6.46, 0, -0.67], [0, 6.8, 0], [-0.67, 0, 6.72]], "born_charges_e": [{"site": "Ag", "mean": 1.04, "tensor": [[0.84, -0.04, -0.36], [-0.1, 1.25, 0.17], [-0.32, 0.03, 1.04]]}, {"site": "Ba", "mean": 2.82, "tensor": [[2.7, 0, 0.28], [0, 3.02, 0], [0.28, 0, 2.74]]}, {"site": "Sn", "mean": 3.05, "tensor": [[3.35, 0, -0.05], [0, 2.61, 0], [-0.11, 0, 3.18]]}, {"site": "Se", "mean": -1.91, "tensor": [[-1.85, 0.46, 0.05], [0.25, -1.95, -0.13], [0.16, -0.3, -1.93]]}, {"site": "S", "mean": -2.07, "tensor": [[-2.01, 0.1, 0.19], [0.01, -2.12, -0.52], [0.08, -0.62, -2.07]]}], "infrared_active_frequencies_cm-1": [39, 48, 49, 54, 61, 66, 77, 89, 109, 114, 120, 145, 156, 159, 168, 220, 236, 245, 252, 334, 344], "permittivity_that_each_adds": [0.09, 0.12, 0.08, 0.45, 0.45, 0.97, 0.04, 0.25, 0.09, 0.3, 0.56, 0.12, 0.7, 0.08, 0.22, 0.12, 0.34, 0.14, 0.07, 0.12, 0.2], "other_optical_frequencies_cm-1": [], "highest_polar_longitudinal_frequency_cm-1": 361}, "ground_state": {"method": "r²SCAN+rVV10", "program": "dft", "energy_above_hull_meV_per_atom": 4, "magnetic_order": "none"}, "notes_on_the_results": {"notes": ["The least direct gap is only 0.89 eV in r²SCAN+rVV10, whose gaps are usually too narrow, so the electronic permittivity and the figures that grow with it may be too large. In our tests r²SCAN's ε∞ was 7% above measurement in GaAs, but 29% in Cu₂O, whose band edge has d states.", "Of the 5.50 that the ions add to the mean permittivity, 0.97 comes from the vibration at 66 cm⁻¹ (kinetic energy 51% Ag, 19% Ba, 16% Se and 11% Sn), 0.70 from that at 156 cm⁻¹ (57% S, 21% Se and 11% Sn) and 0.56 from that at 120 cm⁻¹ (52% Se, 24% Ba and 16% S). The lowest vibration that adds 0.1 or more is at 48 cm⁻¹ (56% Ag, 19% Ba and 13% Se), and adds 0.12. The polar vibrations' mean frequency, weighted by what each adds and taken over inverse squares, is 85 cm⁻¹. That leaves out those under 48 cm⁻¹, which together add only 0.09.", "The lowest optical vibration's kinetic energy is 46% Ag, 33% Ba and 19% Se, and the highest one's 80% S and 20% Sn."]}, "run_times": {"this_property": ["r²SCAN+rVV10 finite-difference Γ-point phonons with their ground state (8 atoms, 108 k-points): 1.8 min on 16 vCPUs (AMD EPYC).", "r²SCAN DFPT permittivity and Born charges with their ground state (8 atoms, 108 k-points, further k-points of its own for the field's response): 39 s on 16 vCPUs (AMD EPYC).", "Together these used 39 vCPU-minutes."]}}